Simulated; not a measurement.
{"formula": "EuRh3C", "space_group": "Pm-3m", "property": "optical response and colour of a metal", "method": {"name": "r²SCAN", "program": "dft", "known_error": "In our tests on 21 metals, its reflectance near 633 nm missed the measured one by 4 percentage points in the median, but by 19 to 28 in copper, TiN and AuAl₂, and in an earlier test by 38 in VN."}, "notes": ["The spectrum is that of independent particles, without local fields or spin–orbit coupling. The free electrons' damping isn't calculated, but taken as 0.1 eV. The transitions between bands are smeared by 0.1 eV, and their lifetimes, which would smooth peaks and dips, are left out.", "A reflectance is a flat surface's at normal incidence, and the colour is that of its mirror reflection in daylight. They and ε are means over polarisations. The film is free-standing and has that mean ε, and the sunlight is AM1.5G. The sphere is far smaller than the wavelength, and a value for a range is a mean over photon energy.", "The lowest plasmon is taken as the first energy at which ε₁ rises through zero with an ε₂ under 2, or under 5 if that zero is sharp. The strongest peak of energy loss can lie far higher. Over 8 eV ε₁ often grazes zero, so the plasmon can be many eV wide, and another zero could have counted. Its energy hasn't been tested against measurement.", "The remaining notes are on the crystal's structure and ground state.", "r²SCAN puts Eu's filled 4f levels too high, which narrows the gap of a compound of divalent Eu or closes it, and its volume can be 5% too small. It also binds trivalent Eu too weakly, by about 0.6 eV for each Eu atom beyond its usual error, in our test against measurement.", "r²SCAN can choose the wrong magnetic order in a metal."], "caution": "Some of these results are doubtful; see the notes after them.", "values": {"unscreened_plasma_energy_of_free_electrons_eV": 3.02, "lowest_plasmon_eV": 12.03, "interband_onset_eV": null, "reflectance_percent": {"450 nm": 49, "550 nm": 55, "633 nm": 54, "650 nm": 54}, "permittivity_at_633_nm": {"ε1": 7.4, "ε2": 26}, "interband_ε2": {"0.5 eV": 12, "0.75 eV": 14, "1 eV": 20, "1.25 eV": 25, "1.5 eV": 27, "2 eV": 25, "3 eV": 14, "5 eV": 10}, "colour_CIELAB": {"L*": 79, "a*": -4, "b*": 4, "C*": 6}, "sunlight_absorbed_by_an_opaque_piece_percent": 47, "daylight_through_a_10_nm_film_percent": 18, "width_of_hyperbolic_range_eV": null, "absorption_of_a_small_sphere_in_water_um2_per_um3": {"400 to 700 nm": 13, "700 to 1350 nm": 3.4}, "mean_interband_ε2_from_800_to_2500_nm": 20}, "structure": {"cell": {"a": 4.184}, "sites": [["Eu", "1a", 0, 0, 0], ["Rh", "3c", 0, 0.5, 0.5], ["C", "1b", 0.5, 0.5, 0.5]], "relaxed_in": "r²SCAN", "starting_structure": "a calculated one from the Materials Project"}, "ground_state": {"method": "r²SCAN", "program": "dft", "energy_above_hull_meV_per_atom": 24, "magnetic_order": "antiferromagnetic"}, "notes_on_the_results": {"notes": ["The mean ε₁ first rises through zero at 0.60 eV, but with an ε₂ of 16 that is too damped to count as a plasmon. The lowest zero that is sharp, or has little loss, is the plasmon at 12.03 eV.", "Up to 8 eV, the mean ε₂ of the transitions between bands has a local peak of 28 at 1.7 eV. It is already over 1 at 0.3 eV, the lowest energy that is looked at, so no onset is given. A clear window, in which it stays under 1 just above the plasmon, is looked for only where the plasmon lies under 5 eV.", "The absorption of a small sphere of it in water has no strong, clear peak between 0.5 and 5 eV, but rises to 45 μm² per μm³ by 5 eV. The sphere's plasmon needs ε₁ near −3.5 and a small ε₂.", "From 2.73 eV to 3.03 eV, ε₁ is negative for one polarisation and positive for another, and that is the widest of several such stretches. But to count as hyperbolic it has to be larger in size than ε₂ in both, and no such range is 0.05 eV wide. Within that stretch it comes nearest at 2.76 eV, where ε is −0.34 + 15i along a and 0.38 + 15i along b.", "These are the figures of the magnetic order that is given, and can change much with that order. The plasma energy and colour can be far off if the moments are false. Its magnetic order, with its orbitals, has less symmetry than the structure, and so adds to any difference between polarisations. Domains, or warmth, would average that part out. r²SCAN misplaces the f levels of Eu, so the transitions from or to them are unreliable.", "The order of its spins splits polarisations that the structure makes alike, so its contrast between polarisations and any hyperbolic range may owe something to that order, and aren't given as values."]}, "run_times": {"this_property": ["r²SCAN single point with independent-particle optics (10 atoms, 686 k-points, 100 empty bands, spin-polarised): 19 min on 16 vCPUs (AMD EPYC)."]}}